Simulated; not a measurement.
{"formula": "Cs3In2I7", "space_group": "I4/mmm", "property": "optical response and colour of a metal", "method": {"name": "r²SCAN+rVV10", "program": "dft", "known_error": "In our tests on 21 metals, its reflectance near 633 nm missed the measured one by 4 percentage points in the median, but by 19 to 28 in copper, TiN and AuAl₂, and in an earlier test by 38 in VN."}, "notes": ["The spectrum is that of independent particles, without local fields or spin–orbit coupling. The free electrons' damping isn't calculated, but taken as 0.1 eV. The transitions between bands are smeared by 0.1 eV, and their lifetimes, which would smooth peaks and dips, are left out.", "A reflectance is a flat surface's at normal incidence, and the colour is that of its mirror reflection in daylight. They and ε are means over polarisations. The film is free-standing and has that mean ε, and the sunlight is AM1.5G. The sphere is far smaller than the wavelength, and a value for a range is a mean over photon energy.", "The lowest plasmon is taken as the first energy at which ε₁ rises through zero with an ε₂ under 2, or under 5 if that zero is sharp. The strongest peak of energy loss can lie far higher."], "caution": "Some of these results are doubtful; see the notes after them.", "structure": {"cell": {"a": 5.971, "c": 31.324}, "sites": [["Cs", "2a", 0, 0, 0], ["Cs", "4e", 0, 0, 0.1804], ["In", "4e", 0, 0, 0.3991], ["I", "2b", 0, 0, 0.5], ["I", "4e", 0, 0, 0.3014], ["I", "8g", 0, 0.5, 0.0961]], "relaxed_in": "r²SCAN+rVV10", "starting_structure": "a calculated one from the Alexandria database"}, "values": {"unscreened_plasma_energy_of_free_electrons_eV": 2.34, "least_unscreened_plasma_energy_over_polarisations_eV": 0.16, "polarisation_of_plasmon_and_onset": "across c", "lowest_plasmon_eV": 1.37, "interband_onset_eV": 2.3, "width_of_clear_window_above_plasmon_eV": 0.94, "reflectance_percent": {"450 nm": 13, "550 nm": 13, "633 nm": 9, "650 nm": 9}, "permittivity_at_633_nm": {"ε1": 3.6, "ε2": 0.23}, "interband_ε2": {"0.5 eV": 6.2, "0.75 eV": 0.22, "1 eV": 0.0, "1.25 eV": 0.0, "1.5 eV": 0.0, "2 eV": 0.2, "3 eV": 1.1, "5 eV": 3.5}, "colour_CIELAB": {"L*": 41, "a*": -4, "b*": -2, "C*": 5}, "sunlight_absorbed_by_an_opaque_piece_percent": 75, "daylight_through_a_10_nm_film_percent": 89, "width_of_hyperbolic_range_eV": 0.51, "absorption_of_a_small_sphere_in_water_um2_per_um3": {"400 to 700 nm": 4.0, "700 to 1350 nm": 15}, "mean_interband_ε2_from_800_to_2500_nm": 0.77}, "ground_state": {"method": "r²SCAN+rVV10", "program": "dft", "energy_above_hull_meV_per_atom": 25, "magnetic_order": "none"}, "notes_on_the_results": {"notes": ["The free electrons' plasma energy is 2.34 eV (2.9 across c and 0.2 along c). The plasmon is given for light polarised across c, where the crystal conducts best. With the transitions between bands, the lowest plasmon lies at 1.37 eV, where that polarisation's ε₁ rises through zero and ε₂, with the free electrons' part, is 0.32. By axis, the lowest plasmons are: 1.37 eV across c and 0.80 eV along c.", "Up to 8 eV, the mean ε₂ of the transitions between bands has local peaks of 6.3 at 0.5 eV, 3.0 at 4.0 eV and 5.6 at 6.7 eV. For light polarised across c, the ε₂ of the transitions between bands first reaches 1 at 2.30 eV. It stays under 1 from the plasmon up to 2.30 eV, which is a clear window of 0.94 eV.", "At 633 nm, depending on the polarisation, it reflects 6% across c and 15% along c, a contrast of 8 points by the unrounded values.", "Between 0.5 and 5 eV, a small sphere of it in water absorbs with its most prominent peak at 1.03 eV, where its cross-section for each volume is 96 μm² per μm³ and ε is −3.4 + 0.74i for the polarisation that absorbs most. The sphere's plasmon needs ε₁ near −3.5 and a small ε₂.", "From 0.80 eV to 1.31 eV the crystal is hyperbolic: ε₁ is negative for one polarisation and positive for another, and in both larger in size than ε₂. The loss matters least at 0.82 eV, where ε is −7.8 + 1.5i across c and 0.56 + 0.07i along c. Its lower end is set by the positive ε₁, and just beyond it ε is −0.16 + 0.20i along c. Its upper end is set by the negative ε₁, and just beyond it ε is −0.33 + 0.35i across c.", "Along the direction that has next to no free electrons, ε₁ is negative near 0.7 eV, just above a strong transition between bands. Local fields would move that resonance up, and its lifetime, which the smearing here gives no far tail, would weaken it. So a contrast, a colour or a hyperbolic range that rests on it is unreliable.", "The remaining notes are on the crystal's structure and ground state.", "In our runs, under 1% of the halogen-rich crystals that began from a measured structure were metals without moments. So the real crystal may distort, split its valences or take moments, and have a gap, though HSE06 seldom opened one in such a metal's own structure."]}, "run_times": {"this_property": ["r²SCAN+rVV10 single point with independent-particle optics (12 atoms, 100 k-points, 50-point k-mesh for the optics, 231 bands, k·p interpolation between the k-points): 2.9 min on 4 vCPUs (Intel Xeon)."]}}